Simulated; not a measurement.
{"formula": "CrW3O12", "space_group": "P1", "property": "elastic stiffness", "method": {"name": "r²SCAN, from the stresses under strains of about 1% with the atoms relaxed, at 0 K", "program": "dft", "known_error": "In our tests of r²SCAN on semiconductors and insulators without moments, the bulk modulus was typically 6% from the measured one (167 crystals), and the shear modulus 4%, mostly too high (57)."}, "notes": ["The constants are the independent ones, in Voigt's notation, with x along a and y in the plane of a and b.", "The first three moduli are a polycrystal's, as Hill's means of Reuss's and Voigt's bounds, and they give the sound speeds and the Debye temperature. The hydrostatic bulk modulus is a single crystal's, in the limit of zero pressure. The minimum conductivity is Cahill's estimate of what vibrations alone would carry in the same solid fully disordered, at high temperature, and isn't the crystal's.", "An elastically stable crystal can still have unstable vibrations.", "The values leave out spin–orbit coupling.", "The remaining notes are on the crystal's structure and ground state.", "The gap in r²SCAN is typically 20 to 30% too narrow, by our tests."], "caution": "Some of these results are doubtful; see the notes after them.", "structure": {"cell": {"a": 5.226, "b": 5.381, "c": 7.284, "alpha": 88.44, "beta": 89.94, "gamma": 90.11}, "sites": [["Cr", "1a", 0, 0, 0], ["W", "1a", 0.0127, 0.1208, 0.4999], ["W", "1a", 0.4882, 0.5011, 0.03], ["W", "1a", 0.4954, 0.623, 0.5312], ["O", "1a", 0.0766, 0.0767, 0.2668], ["O", "1a", 0.2016, 0.3456, 0.9892], ["O", "1a", 0.2163, 0.8072, 0.5711], ["O", "1a", 0.2714, 0.8592, 0.9802], ["O", "1a", 0.2862, 0.3048, 0.5644], ["O", "1a", 0.4299, 0.5905, 0.2765], ["O", "1a", 0.5778, 0.5771, 0.7829], ["O", "1a", 0.7022, 0.2602, 0.0708], ["O", "1a", 0.7228, 0.8685, 0.4945], ["O", "1a", 0.783, 0.3665, 0.4892], ["O", "1a", 0.8049, 0.7802, 0.064], ["O", "1a", 0.9179, 0.0669, 0.7876]], "relaxed_in": "r²SCAN", "starting_structure": "a calculated one from the Alexandria database"}, "values": {"bulk_modulus_GPa": 44.1, "shear_modulus_GPa": 41.0, "young_modulus_GPa": 93.9, "poisson_ratio": 0.15, "elastically_stable": true, "elastic_constants_GPa": {"C11": 84.1, "C12": 7.1, "C13": 6.0, "C22": 119, "C23": 49.1, "C33": 136, "C44": 55.3, "C55": 57.0, "C66": 21.2, "C14": 21.4, "C15": -0.1, "C16": -1.2, "C24": 26.8, "C25": 2.3, "C26": -0.5, "C34": 22.3, "C35": -2.4, "C36": 2.8, "C45": 0.7, "C46": 0.9, "C56": -3.5}, "density_g_per_cm3": 6.45, "hydrostatic_bulk_modulus_GPa": 36.6, "bulk_modulus_bounds_GPa": [36.6, 51.5], "shear_modulus_bounds_GPa": [36.8, 45.2], "universal_anisotropy_index": 1.5, "bulk_over_shear_modulus": 1.08, "young_moduli_along_x_y_z_GPa": [75.6, 94.1, 113], "linear_compressibilities_along_x_y_z_per_TPa": [13.7, 7.77, 5.79], "longitudinal_sound_speed_km_per_s": 3.91, "transverse_sound_speed_km_per_s": 2.52, "mean_sound_speed_km_per_s": 2.77, "debye_temperature_K": 352, "minimum_lattice_thermal_conductivity_W_per_m_K": 0.91}, "ground_state": {"method": "r²SCAN", "program": "dft", "energy_above_hull_meV_per_atom": 60, "magnetic_order": "none"}, "notes_on_the_results": {"notes": ["The crystal is so anisotropic that its polycrystal's bulk modulus, and what follows from that, is only a rough guide."]}, "run_times": {"this_property": ["r²SCAN relaxation in a fixed cell for the elastic constants, 13 runs (16 atoms, 96 k-points): from 20 s (4 steps) to 37 s (6 steps) on 16 vCPUs (AMD EPYC), summing to 6.7 min."]}}